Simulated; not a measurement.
{"material": "amorphous Y₂O₃ on GaAs", "family": "amorphous insulators on silicon, germanium and other cubic channels", "design": {"channel": "GaAs", "host": "Y", "guest": null, "share": 0.2, "nitrogen": 0}, "what": "one periodic stack of amorphous Y₂O₃ and GaAs(001), with two interfaces", "formula": "Ga48Y50As40O87", "method": "A stack is periodic, with two abrupt interfaces on GaAs(001), and has no native oxide, interlayer, hydrogen or fixed charge. Both of the channel's faces end in Ga. The insulator has just enough extra anions to take the electrons of the faces' cut bonds. The insulator was melted and quenched between the faces by the learned potential PET-MAD, with every mass set to 25 u, under restraints that keep the channel whole, its back bonds free of anions, the anions apart and the film unpolarised. Then r²SCAN relaxed it for up to about eight steps at one k-point, with the channel's inner planes held, and lined up the two sides by the potentials at their atoms. The insulator's edges are medians over 6 cells of the glass alone, which PET-MAD quenched and r²SCAN relaxed. They are from PBE0 with 1/ε∞ of exact exchange, in one snapshot of PET-MAD's zero-point and 300 K vibrations. The channel's edges are HSE06's at r²SCAN's lattice, with the valence edge raised as spin–orbit coupling raises r²SCAN's. The code is our DFT code, but for the channel's lattice and spin–orbit shift and the glass's ε∞, which are VASP's.", "check_against_measurements": {"summary": "This method failed its check, against internal photoemission from one group on 12 channels and photoemission from seven groups on silicon. Between channels, a change in the insulator's conduction edge over the channel's valence edge was 0.68 eV off (root mean square), where 0.5 was allowed and predicting no change gives 0.70. A change of insulator was 0.69 eV off for electrons, against 0.64, and 0.87 for holes, against 0.92. Without silica, both were about twice as far off as predicting no change. Against internal photoemission, the conduction edges of insulators other than silica lay 0.5 eV too low on silicon, on average, and 0.5 eV too high on germanium. Barriers for holes were 0.7 eV too high on average, and Al₂O₃'s and HfO₂'s on silicon 0.9 to 2.3 eV too high. Nine of the alloy channels weren't compared, SiGe among them. The channel's gap, which the barrier for electrons subtracts, is unchecked, as are the density, the permittivity and the bonds.", "properties": {}}, "caveats": ["The potential feels no long-range field, and it sets where the ions near the interface end up, and so the interface's dipole. Melting eight pairs again in r²SCAN moved their mean barriers by up to 0.7 eV, and the standard errors leave that out.", "A stack has a gap if r²SCAN gives it over 0.3 eV at its one k-point. The others are averaged in, and the mean is unsound if they are the majority.", "By our own rule, a cell is partly crystallised if its cations' strongest Bragg peak is over half a perfect crystal's. Glassy ones have 0.15 to 0.4 of it, and some lie between.", "The hybrid's gaps of these glasses can miss those of real films by about 2 eV either way. Silica's is 9.9 eV against a measured 8.9 (Afanas'ev and Stesmans, 2000)."], "this_stack": {"electron_barrier_ev": 1.758, "hole_barrier_ev": 2.475, "r2scan_gap_at_one_k_point_ev": 1.723}, "mean_of_all_stacks": {"electron_barrier_ev": 1.771, "hole_barrier_ev": 2.461, "percent_with_a_gap": 100.0}, "partly_crystallised": false, "strongest_bragg_peak_of_the_cations": 0.282, "mean_atom_of_the_channel_faces": {"bonds_to_insulator_anions": 1.938, "bonds_to_insulator_cations": 0.0, "bonds_along_the_face": 0.0, "share_with_under_four_bonds": 0.062}, "largest_force_left_ev_angstrom": 0.139, "quench_ps": 13.8, "structure_from_learned_potential": {"lattice_angstrom": [[11.336, 0.0, 0.0], [0.0, 11.336, 0.0], [0.0, 0.0, 32.852]], "sites_fractional": [["Ga", 0.9631, 0.0047, 0.4447], ["Ga", 0.2697, 0.2873, 0.4332], ["Ga", 0.9813, 0.4989, 0.4193], ["Ga", 0.2354, 0.7827, 0.4476], ["Ga", 0.4786, 0.9624, 0.4337], ["Ga", 0.7641, 0.2887, 0.4258], ["Ga", 0.478, 0.4881, 0.433], ["Ga", 0.7741, 0.7562, 0.4291], ["As", 0.1286, 0.3771, 0.3855], ["As", 0.375, 0.1247, 0.3945], ["As", 0.1131, 0.8901, 0.3971], ["As", 0.3565, 0.6333, 0.396], ["As", 0.6158, 0.3869, 0.3851], ["As", 0.8692, 0.1288, 0.3922], ["As", 0.6212, 0.8636, 0.3899], ["As", 0.8739, 0.6353, 0.3794], ["Ga", 0.0009, 0.2467, 0.3458], ["Ga", 0.2475, 0.0022, 0.3488], ["Ga", 0.0098, 0.7614, 0.3448], ["Ga", 0.2529, 0.5066, 0.3457], ["Ga", 0.4976, 0.2469, 0.3459], ["Ga", 0.7461, 0.9986, 0.347], ["Ga", 0.4916, 0.7407, 0.3474], ["Ga", 0.7461, 0.5014, 0.3421], ["As", 0.125, 0.125, 0.3019], ["As", 0.375, 0.375, 0.3019], ["As", 0.125, 0.625, 0.3019], ["As", 0.375, 0.875, 0.3019], ["As", 0.625, 0.125, 0.3019], ["As", 0.875, 0.375, 0.3019], ["As", 0.625, 0.625, 0.3019], ["As", 0.875, 0.875, 0.3019], ["Ga", 0.0, 0.0, 0.2588], ["Ga", 0.25, 0.25, 0.2588], ["Ga", 0.0, 0.5, 0.2588], ["Ga", 0.25, 0.75, 0.2588], ["Ga", 0.5, 0.0, 0.2588], ["Ga", 0.75, 0.25, 0.2588], ["Ga", 0.5, 0.5, 0.2588], ["Ga", 0.75, 0.75, 0.2588], ["As", 0.125, 0.375, 0.2157], ["As", 0.375, 0.125, 0.2157], ["As", 0.125, 0.875, 0.2157], ["As", 0.375, 0.625, 0.2157], ["As", 0.625, 0.375, 0.2157], ["As", 0.875, 0.125, 0.2157], ["As", 0.625, 0.875, 0.2157], ["As", 0.875, 0.625, 0.2157], ["Ga", 0.0, 0.25, 0.1725], ["Ga", 0.25, 0.0, 0.1725], ["Ga", 0.0, 0.75, 0.1725], ["Ga", 0.25, 0.5, 0.1725], ["Ga", 0.5, 0.25, 0.1725], ["Ga", 0.75, 0.0, 0.1725], ["Ga", 0.5, 0.75, 0.1725], ["Ga", 0.75, 0.5, 0.1725], ["As", 0.125, 0.125, 0.1294], ["As", 0.375, 0.375, 0.1294], ["As", 0.125, 0.625, 0.1294], ["As", 0.375, 0.875, 0.1294], ["As", 0.625, 0.125, 0.1294], ["As", 0.875, 0.375, 0.1294], ["As", 0.625, 0.625, 0.1294], ["As", 0.875, 0.875, 0.1294], ["Ga", 0.9995, 0.9993, 0.0873], ["Ga", 0.2509, 0.2509, 0.0854], ["Ga", 0.9972, 0.5055, 0.0852], ["Ga", 0.2449, 0.7571, 0.0865], ["Ga", 0.4923, 0.0063, 0.0842], ["Ga", 0.7434, 0.2545, 0.0857], ["Ga", 0.5086, 0.4964, 0.0857], ["Ga", 0.751, 0.7463, 0.0829], ["As", 0.1348, 0.3906, 0.0445], ["As", 0.3617, 0.1262, 0.037], ["As", 0.1212, 0.8813, 0.0411], ["As", 0.3777, 0.6285, 0.0463], ["As", 0.6294, 0.3769, 0.0368], ["As", 0.8739, 0.1284, 0.0466], ["As", 0.6269, 0.8864, 0.0407], ["As", 0.8781, 0.6191, 0.035], ["Ga", 0.0029, 0.2609, 0.0097], ["Ga", 0.1924, 0.0381, 0.9933], ["Ga", 0.9912, 0.7687, 0.9952], ["Ga", 0.276, 0.4994, 0.9996], ["Ga", 0.4763, 0.2687, 0.9964], ["Ga", 0.7761, 0.9956, 0.9992], ["Ga", 0.4892, 0.7629, 0.0054], ["Ga", 0.7878, 0.4664, 0.9878], ["Y", 0.0986, 0.7104, 0.8218], ["Y", 0.1862, 0.396, 0.6098], ["O", 0.206, 0.5894, 0.626], ["Y", 0.4175, 0.882, 0.5296], ["O", 0.5558, 0.2024, 0.6254], ["O", 0.3709, 0.8665, 0.462], ["Y", 0.3802, 0.1743, 0.5888], ["Y", 0.7453, 0.6871, 0.6858], ["O", 0.6791, 0.2082, 0.777], ["O", 0.4588, 0.7572, 0.952], ["O", 0.3239, 0.2973, 0.638], ["O", 0.5649, 0.0011, 0.4792], ["O", 0.5912, 0.8185, 0.5399], ["Y", 0.6314, 0.3793, 0.7388], ["Y", 0.6098, 0.3645, 0.9092], ["O", 0.803, 0.3465, 0.8825], ["Y", 0.4276, 0.4742, 0.5317], ["Y", 0.3232, 0.4275, 0.7479], ["O", 0.7559, 0.042, 0.9467], ["O", 0.6833, 0.572, 0.7414], ["O", 0.3668, 0.3776, 0.9759], ["Y", 0.8977, 0.9051, 0.9157], ["Y", 0.8753, 0.1883, 0.5548], ["O", 0.8964, 0.8166, 0.6792], ["O", 0.4298, 0.9989, 0.8859], ["O", 0.1133, 0.3115, 0.8943], ["O", 0.9093, 0.5719, 0.7023], ["O", 0.9592, 0.2173, 0.8201], ["O", 0.1293, 0.7873, 0.6959], ["O", 0.7114, 0.1061, 0.5364], ["O", 0.1789, 0.2263, 0.5687], ["O", 0.24, 0.9622, 0.9469], ["O", 0.8243, 0.9986, 0.7787], ["O", 0.9006, 0.3473, 0.9735], ["Y", 0.4398, 0.2444, 0.8192], ["O", 0.9172, 0.7444, 0.7783], ["Y", 0.4267, 0.1687, 0.6804], ["O", 0.2393, 0.4873, 0.5474], ["O", 0.226, 0.4992, 0.8586], ["O", 0.2773, 0.0519, 0.7014], ["Y", 0.8887, 0.1734, 0.7519], ["O", 0.547, 0.534, 0.4817], ["Y", 0.992, 0.8731, 0.7367], ["O", 0.8658, 0.407, 0.4435], ["Y", 0.2734, 0.7197, 0.7355], ["O", 0.4791, 0.4994, 0.8933], ["O", 0.1661, 0.7744, 0.4994], ["Y", 0.5418, 0.8909, 0.664], ["Y", 0.623, 0.0141, 0.7596], ["O", 0.0095, 0.4415, 0.6339], ["O", 0.7405, 0.6219, 0.8232], ["O", 0.3862, 0.3734, 0.4595], ["O", 0.5527, 0.2215, 0.949], ["O", 0.8493, 0.8158, 0.5482], ["Y", 0.1823, 0.691, 0.5683], ["O", 0.86, 0.8784, 0.4585], ["O", 0.7692, 0.7499, 0.8941], ["Y", 0.4063, 0.8891, 0.832], ["Y", 0.0301, 0.6602, 0.6584], ["Y", 0.5974, 0.0673, 0.9071], ["O", 0.4614, 0.4432, 0.7953], ["O", 0.4347, 0.0628, 0.7882], ["Y", 0.8887, 0.4893, 0.5831], ["O", 0.254, 0.7562, 0.8636], ["O", 0.7006, 0.9224, 0.6271], ["Y", 0.2387, 0.7638, 0.9296], ["Y", 0.0237, 0.0248, 0.8292], ["O", 0.1722, 0.2691, 0.4775], ["Y", 0.175, 0.1215, 0.5162], ["Y", 0.8911, 0.8757, 0.6116], ["Y", 0.6586, 0.6882, 0.5834], ["O", 0.588, 0.0607, 0.6947], ["O", 0.786, 0.663, 0.475], ["Y", 0.7897, 0.8389, 0.8276], ["O", 0.4042, 0.7366, 0.7833], ["Y", 0.0914, 0.4358, 0.5066], ["O", 0.0889, 0.161, 0.9743], ["Y", 0.2362, 0.9151, 0.6531], ["Y", 0.8655, 0.5568, 0.7698], ["Y", 0.8363, 0.5584, 0.8751], ["Y", 0.3753, 0.5903, 0.8346], ["Y", 0.866, 0.3808, 0.6774], ["O", 0.8956, 0.0651, 0.6029], ["O", 0.7114, 0.512, 0.5563], ["O", 0.4571, 0.298, 0.7273], ["O", 0.5852, 0.7028, 0.6445], ["Y", 0.5827, 0.6728, 0.9095], ["O", 0.2423, 0.2762, 0.786], ["O", 0.8313, 0.6533, 0.62], ["O", 0.0452, 0.5728, 0.4635], ["O", 0.0861, 0.8134, 0.6108], ["Y", 0.2502, 0.0924, 0.8946], ["O", 0.974, 0.848, 0.8527], ["Y", 0.733, 0.4819, 0.4911], ["O", 0.4918, 0.3049, 0.5507], ["O", 0.0488, 0.0598, 0.7569], ["Y", 0.9626, 0.7259, 0.5007], ["O", 0.0461, 0.768, 0.9421], ["O", 0.9331, 0.3651, 0.5326], ["O", 0.9943, 0.0641, 0.4963], ["O", 0.3643, 0.0726, 0.5296], ["O", 0.682, 0.2928, 0.4746], ["O", 0.3542, 0.5626, 0.703], ["O", 0.6762, 0.4117, 0.6729], ["O", 0.5929, 0.2204, 0.8638], ["Y", 0.2402, 0.0818, 0.7653], ["O", 0.238, 0.5741, 0.952], ["Y", 0.7311, 0.1143, 0.6419], ["Y", 0.2878, 0.4115, 0.9118], ["O", 0.2113, 0.5741, 0.7789], ["Y", 0.6117, 0.3777, 0.6088], ["O", 0.0131, 0.5965, 0.5469], ["O", 0.3515, 0.7689, 0.5775], ["O", 0.2152, 0.0341, 0.8337], ["O", 0.9775, 0.5293, 0.83], ["O", 0.873, 0.8741, 0.983], ["O", 0.6071, 0.8792, 0.8068], ["Y", 0.9609, 0.2343, 0.9181], ["Y", 0.7677, 0.1954, 0.8368], ["Y", 0.5608, 0.1801, 0.5047], ["O", 0.3881, 0.0159, 0.627], ["O", 0.8454, 0.3695, 0.7464], ["O", 0.494, 0.5359, 0.5907], ["O", 0.5024, 0.7253, 0.8563], ["O", 0.7947, 0.3056, 0.6046], ["O", 0.8502, 0.187, 0.6882], ["O", 0.3675, 0.7998, 0.6759], ["O", 0.7162, 0.5175, 0.9381], ["Y", 0.5888, 0.7048, 0.7776], ["O", 0.6296, 0.8208, 0.7231], ["O", 0.3471, 0.2536, 0.8767], ["Y", 0.107, 0.3729, 0.8301], ["Y", 0.3969, 0.6307, 0.6425], ["Y", 0.7277, 0.9252, 0.5137], ["O", 0.1555, 0.8398, 0.7775], ["O", 0.7661, 0.0192, 0.8659], ["O", 0.0192, 0.0628, 0.8956]]}, "structure_after_r2scan": {"lattice_angstrom": [[11.336, 0.0, 0.0], [0.0, 11.336, 0.0], [0.0, 0.0, 32.852]], "sites_fractional": [["Ga", 0.9665, 0.9972, 0.4457], ["Ga", 0.2702, 0.2762, 0.4322], ["Ga", 0.9817, 0.4894, 0.4201], ["Ga", 0.2364, 0.7776, 0.4442], ["Ga", 0.4876, 0.9564, 0.4324], ["Ga", 0.7624, 0.2813, 0.4264], ["Ga", 0.4687, 0.4875, 0.4332], ["Ga", 0.7806, 0.752, 0.4285], ["As", 0.1281, 0.3695, 0.3854], ["As", 0.3824, 0.1214, 0.3944], ["As", 0.1143, 0.8907, 0.3958], ["As", 0.355, 0.6324, 0.3943], ["As", 0.6152, 0.3865, 0.3864], ["As", 0.8698, 0.1238, 0.393], ["As", 0.6273, 0.859, 0.3885], ["As", 0.8793, 0.6299, 0.3795], ["Ga", 0.9982, 0.2437, 0.3459], ["Ga", 0.2495, 0.0025, 0.3487], ["Ga", 0.0107, 0.7615, 0.3447], ["Ga", 0.2503, 0.5032, 0.3458], ["Ga", 0.499, 0.2476, 0.346], ["Ga", 0.7472, 0.9978, 0.3469], ["Ga", 0.4917, 0.7402, 0.3469], ["Ga", 0.7454, 0.5004, 0.3429], ["As", 0.125, 0.125, 0.3019], ["As", 0.375, 0.375, 0.3019], ["As", 0.125, 0.625, 0.3019], ["As", 0.375, 0.875, 0.3019], ["As", 0.625, 0.125, 0.3019], ["As", 0.875, 0.375, 0.3019], ["As", 0.625, 0.625, 0.3019], ["As", 0.875, 0.875, 0.3019], ["Ga", 0.0, 0.0, 0.2588], ["Ga", 0.25, 0.25, 0.2588], ["Ga", 0.0, 0.5, 0.2588], ["Ga", 0.25, 0.75, 0.2588], ["Ga", 0.5, 0.0, 0.2588], ["Ga", 0.75, 0.25, 0.2588], ["Ga", 0.5, 0.5, 0.2588], ["Ga", 0.75, 0.75, 0.2588], ["As", 0.125, 0.375, 0.2157], ["As", 0.375, 0.125, 0.2157], ["As", 0.125, 0.875, 0.2157], ["As", 0.375, 0.625, 0.2157], ["As", 0.625, 0.375, 0.2157], ["As", 0.875, 0.125, 0.2157], ["As", 0.625, 0.875, 0.2157], ["As", 0.875, 0.625, 0.2157], ["Ga", 0.0, 0.25, 0.1725], ["Ga", 0.25, 0.0, 0.1725], ["Ga", 0.0, 0.75, 0.1725], ["Ga", 0.25, 0.5, 0.1725], ["Ga", 0.5, 0.25, 0.1725], ["Ga", 0.75, 0.0, 0.1725], ["Ga", 0.5, 0.75, 0.1725], ["Ga", 0.75, 0.5, 0.1725], ["As", 0.125, 0.125, 0.1294], ["As", 0.375, 0.375, 0.1294], ["As", 0.125, 0.625, 0.1294], ["As", 0.375, 0.875, 0.1294], ["As", 0.625, 0.125, 0.1294], ["As", 0.875, 0.375, 0.1294], ["As", 0.625, 0.625, 0.1294], ["As", 0.875, 0.875, 0.1294], ["Ga", 0.0031, 0.9952, 0.0881], ["Ga", 0.2538, 0.2476, 0.0856], ["Ga", 0.0005, 0.5018, 0.0849], ["Ga", 0.2483, 0.7529, 0.0867], ["Ga", 0.4962, 0.0019, 0.0842], ["Ga", 0.7453, 0.2517, 0.0863], ["Ga", 0.5113, 0.4934, 0.0857], ["Ga", 0.7535, 0.7442, 0.0822], ["As", 0.1396, 0.386, 0.0443], ["As", 0.362, 0.1169, 0.0387], ["As", 0.1226, 0.8748, 0.0421], ["As", 0.3801, 0.6239, 0.0462], ["As", 0.6307, 0.3693, 0.0374], ["As", 0.8789, 0.1249, 0.0486], ["As", 0.6352, 0.889, 0.0391], ["As", 0.8785, 0.6104, 0.035], ["Ga", 0.0093, 0.2523, 0.0107], ["Ga", 0.1967, 0.0261, 0.9938], ["Ga", 0.9947, 0.7594, 0.9967], ["Ga", 0.2861, 0.4871, 0.9991], ["Ga", 0.4812, 0.2525, 0.9983], ["Ga", 0.7964, 0.9966, 0.9974], ["Ga", 0.4982, 0.7576, 0.007], ["Ga", 0.7937, 0.4474, 0.989], ["Y", 0.1227, 0.6597, 0.8312], ["Y", 0.1916, 0.3598, 0.6079], ["O", 0.2278, 0.5595, 0.6261], ["Y", 0.4341, 0.8467, 0.5216], ["O", 0.5654, 0.1653, 0.6233], ["O", 0.376, 0.8576, 0.4565], ["Y", 0.3892, 0.1404, 0.5878], ["Y", 0.7623, 0.6748, 0.6877], ["O", 0.6512, 0.1932, 0.7856], ["O", 0.4727, 0.7415, 0.9537], ["O", 0.3336, 0.2679, 0.6376], ["O", 0.5741, 0.9771, 0.4798], ["O", 0.6042, 0.8015, 0.5449], ["Y", 0.6323, 0.3498, 0.7402], ["Y", 0.6212, 0.3321, 0.9113], ["O", 0.8139, 0.3143, 0.8833], ["Y", 0.4319, 0.4795, 0.5357], ["Y", 0.3283, 0.3919, 0.7522], ["O", 0.7922, 0.0538, 0.9454], ["O", 0.6867, 0.5422, 0.7392], ["O", 0.3733, 0.3612, 0.977], ["Y", 0.9107, 0.8793, 0.9149], ["Y", 0.8941, 0.1611, 0.5557], ["O", 0.9177, 0.7914, 0.6782], ["O", 0.4428, 0.9753, 0.887], ["O", 0.1214, 0.281, 0.896], ["O", 0.9198, 0.5461, 0.7038], ["O", 0.9718, 0.1861, 0.8206], ["O", 0.1411, 0.7494, 0.6985], ["O", 0.7262, 0.0848, 0.5366], ["O", 0.197, 0.1856, 0.5697], ["O", 0.2534, 0.9513, 0.9487], ["O", 0.8185, 0.0123, 0.7825], ["O", 0.9065, 0.332, 0.9742], ["Y", 0.4737, 0.2122, 0.8192], ["O", 0.8589, 0.7287, 0.7692], ["Y", 0.4353, 0.142, 0.6797], ["O", 0.2445, 0.4533, 0.5491], ["O", 0.2306, 0.4824, 0.8609], ["O", 0.2901, 0.0235, 0.7039], ["Y", 0.9194, 0.1489, 0.7516], ["O", 0.5417, 0.5299, 0.4814], ["Y", 0.0003, 0.8293, 0.7385], ["O", 0.8649, 0.399, 0.4449], ["Y", 0.2784, 0.6818, 0.7401], ["O", 0.4911, 0.4694, 0.8946], ["O", 0.1629, 0.7737, 0.4948], ["Y", 0.5487, 0.8649, 0.6635], ["Y", 0.6278, 0.9924, 0.7599], ["O", 0.0196, 0.4206, 0.6352], ["O", 0.7437, 0.5828, 0.8249], ["O", 0.3649, 0.3849, 0.458], ["O", 0.5591, 0.1944, 0.9528], ["O", 0.8648, 0.7965, 0.5491], ["Y", 0.1964, 0.6557, 0.5681], ["O", 0.8677, 0.8689, 0.4582], ["O", 0.7791, 0.7125, 0.8966], ["Y", 0.4231, 0.8598, 0.8339], ["Y", 0.0431, 0.6271, 0.658], ["Y", 0.6108, 0.0376, 0.911], ["O", 0.4711, 0.4095, 0.7975], ["O", 0.4432, 0.0329, 0.7897], ["Y", 0.9025, 0.463, 0.5817], ["O", 0.2713, 0.7338, 0.8674], ["O", 0.7192, 0.8918, 0.6309], ["Y", 0.2551, 0.7486, 0.9325], ["Y", 0.0371, 0.9858, 0.829], ["O", 0.1802, 0.2394, 0.4768], ["Y", 0.187, 0.09, 0.5153], ["Y", 0.9086, 0.8511, 0.6121], ["Y", 0.6715, 0.6629, 0.586], ["O", 0.5983, 0.0371, 0.6945], ["O", 0.7853, 0.6605, 0.475], ["Y", 0.7855, 0.7964, 0.8325], ["O", 0.4143, 0.7064, 0.7862], ["Y", 0.1097, 0.4121, 0.5042], ["O", 0.0878, 0.1437, 0.9766], ["Y", 0.2431, 0.8848, 0.6581], ["Y", 0.8648, 0.5297, 0.77], ["Y", 0.8408, 0.519, 0.8755], ["Y", 0.3971, 0.5576, 0.8372], ["Y", 0.8672, 0.3554, 0.6773], ["O", 0.9067, 0.0398, 0.6043], ["O", 0.7277, 0.4946, 0.5532], ["O", 0.456, 0.2586, 0.7311], ["O", 0.5972, 0.6775, 0.6469], ["Y", 0.5938, 0.6419, 0.9131], ["O", 0.2271, 0.2503, 0.7847], ["O", 0.8437, 0.6258, 0.6215], ["O", 0.0496, 0.556, 0.4645], ["O", 0.1092, 0.7867, 0.6119], ["Y", 0.267, 0.069, 0.8929], ["O", 0.9771, 0.8105, 0.8512], ["Y", 0.7236, 0.48, 0.4879], ["O", 0.496, 0.2859, 0.5507], ["O", 0.0622, 0.0144, 0.7585], ["Y", 0.974, 0.7093, 0.5003], ["O", 0.06, 0.7567, 0.945], ["O", 0.9805, 0.3304, 0.541], ["O", 0.9976, 0.049, 0.4983], ["O", 0.3734, 0.035, 0.5303], ["O", 0.6818, 0.2806, 0.4754], ["O", 0.3678, 0.5282, 0.7091], ["O", 0.6743, 0.3631, 0.6737], ["O", 0.6092, 0.1827, 0.8686], ["Y", 0.2546, 0.0642, 0.7669], ["O", 0.2516, 0.558, 0.9509], ["Y", 0.7421, 0.0864, 0.6434], ["Y", 0.294, 0.3847, 0.9119], ["O", 0.2257, 0.5373, 0.783], ["Y", 0.619, 0.3425, 0.607], ["O", 0.028, 0.5775, 0.5468], ["O", 0.3733, 0.6782, 0.5458], ["O", 0.227, 0.9993, 0.8331], ["O", 0.985, 0.5026, 0.8301], ["O", 0.874, 0.8612, 0.9824], ["O", 0.6147, 0.8527, 0.8061], ["Y", 0.9628, 0.2002, 0.9201], ["Y", 0.7775, 0.1515, 0.8355], ["Y", 0.5747, 0.1591, 0.5073], ["O", 0.3928, 0.9805, 0.6285], ["O", 0.8436, 0.3394, 0.7476], ["O", 0.5141, 0.5082, 0.5956], ["O", 0.5179, 0.6985, 0.8597], ["O", 0.8068, 0.2856, 0.6045], ["O", 0.8669, 0.1624, 0.6886], ["O", 0.3768, 0.7632, 0.6755], ["O", 0.7227, 0.4888, 0.9391], ["Y", 0.5998, 0.6828, 0.7734], ["O", 0.6317, 0.8016, 0.722], ["O", 0.3595, 0.2316, 0.8755], ["Y", 0.111, 0.341, 0.8322], ["Y", 0.4157, 0.5866, 0.6499], ["Y", 0.7394, 0.9018, 0.5152], ["O", 0.1421, 0.7767, 0.7811], ["O", 0.7673, 0.9746, 0.8694], ["O", 0.0273, 0.0313, 0.8947]]}, "definitions": "The barrier for holes is the channel's valence edge less the insulator's, and that for electrons is the insulator's conduction edge less the channel's. By our own rule, the glass's valence edge passes over one filled level for every 20 anions, which in oxides usually puts it 0.2 to 0.7 eV under the highest, and with nitrogen can put it further. Its conduction edge passes over up to as many empty levels that are spread over fewer than ten atoms.", "run_times": ["r²SCAN and HSE06 on the channel's crystal in our DFT code (8 atoms): 46 s on 16 vCPUs (Intel Xeon).", "melt, quench and vibrations of the glass with PET-MAD, 6 runs (100 atoms): 794 to 1,457 s each on 4 vCPUs (AMD EPYC, Intel Xeon).", "r²SCAN relaxation of the glass in our DFT code, 6 runs (100 atoms): 71 to 793 s each on 16 vCPUs (AMD EPYC, Intel Xeon).", "levels of the glass in our DFT code, once with HSE06 and twice with dielectric-dependent PBE0, 6 runs (100 atoms): 268 to 374 s each on 16 vCPUs (AMD EPYC, Intel Xeon).", "melt and quench of the insulator on the channel with PET-MAD, 10 runs (225 atoms): 524 to 1,222 s each on 16 vCPUs (AMD EPYC, Intel Xeon).", "r²SCAN relaxation of the stack in our DFT code, 10 runs (225 atoms): 212 to 757 s each on 16 vCPUs (AMD EPYC, Intel Xeon)."]}